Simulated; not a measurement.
{"formula": "TlFe2S3", "space_group": "P2_1/m", "property": "phonon spectrum", "method": {"name": "harmonic phonons by finite displacements in r²SCAN", "program": "The DFT code for the forces and phonopy 4.13 for the interpolation, with our own scripts for the force constants and sums", "known_error": "In our tests of r²SCAN on magnetic insulators, mostly with a U, the highest optical frequency at Γ, without any longitudinal shift, was typically 1% from the measured one and at worst 35% (17 crystals), and the entropy, which lacks the spins' part, up to 22% too low (4)."}, "notes": ["The force constants are from frozen waves at 8 distinct wavevectors, on a superlattice that is at least 10 Å across.", "The LO–TO splitting is from Born charges and ε∞ found by perturbation theory with PBEsol+U, on the crystal as relaxed in PBEsol+U, with a U of 3.5 eV on Fe, so the longitudinal modes and the highest frequency are less sure than the rest.", "The optical frequencies at Γ are without the shift of the longitudinal modes.", "The sums over the modes are given whether or not the crystal survives to each temperature, and leave out anharmonicity, thermal expansion and the spins' part.", "An instability between the calculated wavevectors could be missed, as could a weak one to a uniform strain.", "The Debye temperature is that of a Debye spectrum with the same mean frequency, and can lie far from the usual one, which rests on the sound waves.", "The dispersion's lines are in the reciprocal axes of the conventional cell, and run from Γ up to the wave that doubles the primitive cell. A point with * is interpolated, which is least sure for the lowest branches, and can make a real mode imaginary. At ζ = 0 the longitudinal modes have their shift for that direction.", "Wavevectors q are in the reciprocal axes of the conventional cell.", "The vibrations are calculated without spin–orbit coupling, which can shift them with such heavy atoms.", "The remaining notes are on the crystal's structure and ground state.", "r²SCAN can choose the wrong magnetic order, or give one to a crystal that really has none."], "caution": "Some of these results are doubtful; see the notes after them.", "values": {"has_imaginary_modes": null, "highest_frequency_cm-1": 409, "optical_frequencies_at_gamma_cm-1": [25, 30, 30, 31, 36, 45, 47, 94, 94, 104, 118, 133, 134, 145, 149, 155, 202, 214, 215, 286, 291, 301, 304, 309, 322, 324, 325, 327, 348, 362, 389, 396, 398], "highest_longitudinal_frequency_at_gamma_cm-1": 404, "frequencies_at_zone_boundary_cm-1": {"q = (1/2, 0, 0)": [13, 22, 25, 26, 29, 29, 43, 43, 59, 61, 86, 91, 104, 117, 138, 139, 145, 150, 161, 202, 212, 214, 288, 290, 299, 305, 306, 322, 324, 325, 325, 347, 369, 389, 393, 409], "q = (1/2, 0, 1/2)": [19, 21, 25, 27, 30, 31, 35, 52, 63, 66, 88, 103, 105, 128, 138, 141, 146, 149, 160, 202, 211, 212, 284, 288, 302, 304, 305, 322, 323, 326, 326, 347, 366, 391, 396, 405], "q = (0, 0, 1/2)": [21, 21, 24, 26, 28, 36, 39, 46, 54, 62, 86, 96, 105, 123, 138, 138, 146, 149, 157, 202, 212, 213, 286, 290, 301, 306, 306, 322, 323, 325, 326, 347, 378, 387, 391, 404], "q = (1/2, 1/2, 0)": [22, 22, 30, 30, 33, 33, 61, 61, 80, 80, 86, 86, 103, 103, 147, 147, 149, 149, 163, 163, 210, 210, 293, 293, 303, 303, 320, 320, 321, 321, 345, 345, 380, 380, 384, 384], "q = (1/2, 1/2, 1/2)": [22, 22, 29, 29, 31, 31, 66, 66, 77, 77, 95, 95, 114, 114, 143, 143, 148, 148, 166, 166, 209, 209, 293, 293, 301, 301, 320, 320, 321, 321, 344, 344, 380, 380, 384, 384], "q = (0, 1/2, 1/2)": [25, 25, 29, 29, 30, 30, 61, 61, 82, 82, 94, 94, 108, 108, 145, 145, 149, 149, 161, 161, 209, 209, 294, 294, 302, 302, 320, 320, 321, 321, 345, 345, 380, 380, 384, 384], "q = (0, 1/2, 0)": [26, 26, 30, 30, 32, 32, 57, 57, 76, 76, 86, 86, 105, 105, 141, 141, 151, 151, 159, 159, 210, 210, 296, 296, 303, 303, 320, 320, 321, 321, 347, 347, 380, 380, 385, 385]}, "dispersion_cm-1": {"(ζ, 0, 0)": {"ζ = 0": [0, 0, 0, 25, 30, 30, 31, 39, 45, 63, 94, 95, 104, 118, 133, 137, 145, 149, 155, 202, 214, 215, 286, 296, 301, 304, 309, 321, 324, 325, 327, 348, 367, 389, 398, 401], "ζ = 1/4*": [9, 14, 25, 26, 28, 30, 36, 41, 49, 63, 91, 93, 104, 117, 135, 138, 145, 150, 158, 202, 213, 215, 287, 293, 300, 304, 307, 322, 324, 325, 326, 348, 368, 389, 394, 407], "ζ = 1/2": [13, 22, 25, 26, 29, 29, 43, 43, 59, 61, 86, 91, 104, 117, 138, 139, 145, 150, 161, 202, 212, 214, 288, 290, 299, 305, 306, 322, 324, 325, 325, 347, 369, 389, 393, 409]}, "(0, ζ, 0)": {"ζ = 0": [0, 0, 0, 25, 30, 31, 37, 42, 45, 47, 94, 94, 104, 118, 133, 134, 145, 149, 155, 202, 214, 215, 286, 291, 301, 304, 309, 324, 325, 327, 348, 352, 362, 389, 396, 398], "ζ = 1/4*": [17, 23, 28, 28, 30, 33, 39, 49, 56, 84, 91, 93, 101, 109, 117, 131, 150, 153, 158, 198, 207, 211, 288, 294, 304, 306, 311, 320, 324, 326, 347, 350, 366, 386, 391, 393], "ζ = 1/2": [26, 26, 30, 30, 32, 32, 57, 57, 76, 76, 86, 86, 105, 105, 141, 141, 151, 151, 159, 159, 210, 210, 296, 296, 303, 303, 320, 320, 321, 321, 347, 347, 380, 380, 385, 385]}, "(0, 0, ζ)": {"ζ = 0": [0, 0, 0, 25, 30, 30, 31, 40, 45, 63, 94, 97, 104, 118, 133, 134, 145, 149, 155, 202, 214, 215, 286, 299, 301, 304, 309, 321, 324, 325, 327, 348, 375, 389, 397, 398], "ζ = 1/4*": [11, 16, 24, 25, 29, 32, 34, 42, 51, 62, 90, 96, 104, 121, 135, 137, 145, 149, 156, 202, 213, 214, 286, 294, 301, 305, 308, 322, 324, 326, 326, 348, 376, 388, 393, 402], "ζ = 1/2": [21, 21, 24, 26, 28, 36, 39, 46, 54, 62, 86, 96, 105, 123, 138, 138, 146, 149, 157, 202, 212, 213, 286, 290, 301, 306, 306, 322, 323, 325, 326, 347, 378, 387, 391, 404]}}, "density_of_states": {"bin_width_cm-1": 25, "percent_of_modes": [7, 12, 7, 7, 6, 6, 7, 1, 7, 0, 0, 6, 14, 7, 2, 8, 1]}, "mean_frequency_cm-1": 190, "mean_frequency_by_element_cm-1": {"Tl": 30, "Fe": 210, "S": 230}, "debye_temperature_of_the_mean_frequency_K": 364, "widest_gap_cm-1": 69, "branch_groups": [{"branches": 22, "range_cm-1": [0, 215], "kinetic_energy_percent": {"S": 38, "Fe": 34, "Tl": 27}}, {"branches": 10, "range_cm-1": [284, 352], "kinetic_energy_percent": {"S": 70, "Fe": 30}}, {"branches": 4, "range_cm-1": [362, 409], "kinetic_energy_percent": {"S": 63, "Fe": 37}}], "zero_point_energy_meV_per_atom": 35.3, "vibrational_free_energy_meV_per_atom": {"50 K": 34, "100 K": 27, "200 K": 4, "298 K": -29, "600 K": -174, "1000 K": -423}, "vibrational_entropy_J_per_K_mol_atoms": {"50 K": 8.1, "100 K": 16.0, "200 K": 28.2, "298 K": 36.9, "600 K": 53.5, "1000 K": 66.0}, "isochoric_heat_capacity_J_per_K_mol_atoms": {"50 K": 8.8, "100 K": 14.4, "200 K": 20.5, "298 K": 22.7, "600 K": 24.3, "1000 K": 24.7}, "isochoric_specific_heat_at_298_K_J_per_g_K": 0.33, "mean_on_site_force_constant_N_per_m": {"Tl": 13, "Fe": 188, "S": 125}, "rms_displacement_along_one_axis_at_298_K_Å": null, "rms_displacement_along_one_axis_at_0_K_Å": null, "rms_displacement_by_axis_at_298_K_Å": null}, "structure": {"cell": {"a": 7.185, "b": 5.47, "c": 7.228, "beta": 102.86}, "sites": [["Tl", "2e", 0.1711, 0.25, 0.3473], ["Fe", "4f", 0.364, 0.5001, 0.8424], ["S", "2e", 0.1162, 0.25, 0.7911], ["S", "2e", 0.6298, 0.25, 0.8993], ["S", "2e", 0.6311, 0.25, 0.3967]], "relaxed_in": "r²SCAN", "starting_structure": "a measured one from the Crystallography Open Database"}, "ground_state": {"method": "r²SCAN", "program": "dft", "energy_above_hull_meV_per_atom": 0, "magnetic_order": "antiferromagnetic"}, "notes_on_the_results": {"notes": ["The zone's boundary is listed only where a wave doubles the cell. The softest mode there has 44% of its kinetic energy on Tl, 28% on Fe and 27% on S, and moves the atoms mostly along c. S moves furthest.", "A mode at Γ or on the zone's boundary is too soft, beside the calculation's noise, to be sure of its frequency or that it's real, so the displacements are unsettled and may be far off, and the sums at 50 to 200 K are less sure than the rest.", "The forces are those of its calculated antiferromagnetic order at 0 K.", "The remaining notes are on the crystal's structure and ground state.", "The crystal's relaxation began in space group Cmcm with 12 atoms in the primitive cell, and didn't keep that symmetry.", "Without a U, the gap in r²SCAN of a compound with moments on an open d shell can be several times too narrow."]}, "run_times": {"this_property": ["r²SCAN single point, 92 runs (spin-polarised): from 24 s (24 atoms, 64 k-points) to 69 s (48 atoms, 32 k-points) on 16 vCPUs (AMD EPYC), summing to 80 min.", "PBEsol+U single point (24 atoms, 24 k-points, spin-polarised): 25 s on 4 vCPUs (AMD EPYC).", "PBEsol+U relaxation, 2 runs (24 atoms, spin-polarised): 18 s (24 k-points, 7 steps) and 23 s (80 k-points, 2 steps) on 16 vCPUs (AMD EPYC).", "PBEsol+U single point with band energies, 4 runs (24 atoms, 80 k-points, spin-polarised): from 17 s (bands at 15 k-points) to 35 s (bands at 57 k-points) on 16 vCPUs (AMD EPYC), summing to 1.8 min.", "PBEsol+U DFPT permittivity and Born charges with their ground state (24 atoms, 48 k-points, further k-points of its own for the field's response, spin-polarised): 2.3 min on 16 vCPUs (AMD EPYC).", "phonopy, phonon spectrum and thermal properties from given force constants (12 atoms): 4 s on 4 vCPUs (AMD EPYC).", "phonopy, phonon density of states from given force constants (12 atoms): 2 s on 4 vCPUs (AMD EPYC).", "phonopy, phonon dispersion from given force constants (12 atoms): 2 s on 4 vCPUs (AMD EPYC).", "Together these used 23 vCPU-hours."]}}